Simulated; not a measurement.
{"formula": "CaEuNBr", "space_group": "R3m", "property": "relaxed structure and formation energy", "method": {"name": "r²SCAN", "program": "dft", "known_error": "On compounds other than oxides and halides in our tests, it missed measured formation enthalpies by 0.06 eV per atom and volumes by 1.6% on average. Its competing phases and elements may have used any of our builds. Put on one zero, their energies agreed within 0.13 meV per atom in nine of ten, but about one magnetic run in fifty ended in another state."}, "notes": ["A learned potential took the relaxation's first steps, and DFT finished it. No distortion of lower symmetry was looked for, except any that an order of spins or orbitals brings, so the crystal may be unstable against one.", "The hull is built from a list of measured and predicted phases of these elements, in the same method. Most of those were relaxed by a learned potential and then loosely by DFT, which in a few left the potential's cell as it was.", "r²SCAN can make the volume of a compound of divalent Eu 5% too small.", "r²SCAN can choose the wrong magnetic order, or give one to a crystal that really has none."], "structure": {"cell": {"a": 3.744, "c": 21.244}, "sites": [["Ca", "3a", 0, 0, 0], ["Eu", "3a", 0, 0, 0.4534], ["N", "3a", 0, 0, 0.7257], ["Br", "3a", 0, 0, 0.2322]], "relaxed_in": "r²SCAN", "before_relaxation": {"source": "a calculated one from the Open Quantum Materials Database", "space_group": "R3m", "cell": {"a": 3.739, "c": 21.077}, "sites": [["Ca", "3a", 0, 0, 0], ["Eu", "3a", 0, 0, 0.4524], ["N", "3a", 0, 0, 0.7252], ["Br", "3a", 0, 0, 0.2297]]}}, "values": {"formation_energy_eV_per_atom": -1.618, "energy_above_hull_meV_per_atom": 9, "cohesive_energy_eV_per_atom": 4.21, "band_gap_eV": 0.17, "gap_is_direct": false, "least_direct_gap_eV": 0.2, "density_g_per_cm3": 5.53, "volume_Å3_per_atom": 21.49, "magnetic_order": "ferromagnetic", "kind_of_order_is_decided_in_this_method": true, "net_moment_μB_per_formula_unit": 7.0, "dimensions_of_bonding": 3, "is_polar": true, "nearest_neighbours_Å": {"Ca–N": 2.5, "Eu–N": 2.52, "Ca–Br": 3.05}, "neighbours": {"Ca": "3 N at 2.50 Å and 3 Br at 3.05 Å [CaN₃Br₃ octahedron, angles 76 to 97°]", "Eu": "3 N at 2.52 Å, 3 Br at 3.22 Å, 3 Ca at 3.34 Å and 6 Eu at 3.74 Å [EuN₃Br₃ octahedron, angles 71 to 96°]", "N": "3 Ca at 2.50 Å and 3 Eu at 2.52 Å", "Br": "3 Ca at 3.05 Å and 3 Eu at 3.22 Å"}, "shortest_distances_of_other_pairs_Å": {"Ca–Ca": 3.74}, "lowest_mixture_of_other_formulas": [{"formula": "Ca2NBr", "space_group": "R-3m", "share_of_atoms": 0.5, "formation_energy_eV_per_atom": -1.641, "structure_is_from": "the Materials Project"}, {"formula": "Eu2NBr", "space_group": "R-3m", "share_of_atoms": 0.5, "formation_energy_eV_per_atom": -1.614, "structure_is_by_analogy": true}], "energy_above_that_mixture_meV_per_atom": 9}, "notes_on_the_results": {"notes": ["Through its 3 N and 3 Br, Ca shares edges with 6 Ca and 6 Eu, and corners with 6 Eu. Through its 3 N and 3 Br, Eu shares edges with 6 Ca and 6 Eu, and corners with 6 Ca.", "The formation energy is relative to fcc Ca, distorted bcc Eu (antiferromagnetic in r²SCAN), N₂ molecules and solid Br₂.", "Another structure of this formula, one from OQMD in space group P-3m1, lies 6 meV per atom below the crystal. That structure has a formation energy of −1.624 eV per atom and 21.4 Å³ per atom, and is listed with 8 atoms in its primitive cell. On its own mesh of k-points, that structure's gap is zero in r²SCAN (a full calculation may find another magnetic order, and a gap that differs by about 1 eV).", "The band gap is indirect, from a point near k = (0.21, 0, 0.71) to the zone-boundary point k = (0, 0.5, 1). Both edges of the gap belong to the majority spin. The least direct gap within one spin lies at the zone-boundary point k = (0, 0.5, 1). r²SCAN puts europium's filled 4f states too high, so the real gap may be much wider than r²SCAN's. Here k is in the reciprocal axes of the conventional cell."]}, "run_times": {"relaxation_and_ground_state": ["The learned potential PET-OMat, first guess at the structure, which DFT may not use (4 atoms): 7 s on 4 vCPUs (AMD EPYC).", "r²SCAN single point, 8 runs (spin-polarised): from 10 s (4 atoms, 256 k-points, light settings) to 26 s (8 atoms, 128 k-points, light settings) on 4 vCPUs (Intel Xeon), summing to 2.3 min.", "r²SCAN single point, 2 runs (16 atoms, 64 k-points, spin-polarised, light settings): 13 to 18 s each on 16 vCPUs (Intel Xeon).", "r²SCAN relaxation (4 atoms, 256 k-points, spin-polarised, 6 steps): 27 s on 4 vCPUs (Intel Xeon).", "r²SCAN single point with band energies, 2 runs (4 atoms, 512 k-points, spin-polarised): 29 s (bands at 31 k-points) and 50 s (bands at 156 k-points) on 4 vCPUs (Intel Xeon).", "Together these used 25 vCPU-minutes."]}}